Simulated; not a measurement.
{"film": "NiAl", "face": "NiAl(100)", "precursor": "Ni(CH2CHCH2)Cp", "co_reactants": ["Al(CH3)2Cl", "H2"], "abbreviations": {"CpH": "cyclopentadiene, C5H6", "Cp": "cyclopentadienyl, C5H5"}, "about": "A calculated cycle of thermal atomic layer deposition (ALD), in growth on one face of the film itself, so it says nothing of nucleation on another material. Its values are calculated, and use a measurement only where they say so. The precursor and the process may never have been tried, and volatility wasn't calculated. * marks an adsorbed species, (g) a gas and (s) a solid. Formulas show which atoms are joined, and no multiple bonds.", "caveat": "In rev-vdW-DF2's tests of this slab with Cl, CO and an adatom, a finer k-mesh than the energies' moved an energy of adsorption by up to 0.02 eV (1.4%), a wider cell (where the site was the same) by 0.007 eV (0.4%), and more held layers by 0.03 eV (1.9%), where the percentages are of those energies' mean size.", "series": ["Thermal ALD on NiAl(100) with Al(CH3)2Cl and then H2, in which the metal's precursor changes", "Thermal ALD on NiAl(100) from Ni(CH2CHCH2)Cp, in which the co-reactant changes", "Thermal ALD from Ni(CH2CHCH2)Cp and Al(CH3)2Cl and then H2, in which the film or its face changes"], "conditions": "Ni(CH2CHCH2)Cp at 10 Pa for 2 s, then Al(CH3)2Cl at 100 Pa for 10 s, then H2 at 100 Pa for 10 s, each followed by 5 s in vacuum. Single Al(CH3)2Cl units are in equilibrium with larger molecules, which are taken to land as such units with no barrier.", "method": {"slab": "The slab was cut from the crystal at rev-vdW-DF2's lattice (a = 2.881 Å), and is 8.6 Å thick, with its lowest 57% of atoms held and Al outermost. In rev-vdW-DF2 its surface energy is 26% above that of the lowest face that was tried, (110), at chemical potentials midway between those of the film's equilibria with its two neighbouring solids.", "dft": "Plane-wave PAW DFT in our DFT code. Each adsorbed fragment and each step was calculated alone on a slab about 11 to 14 Å wide. Learned potentials proposed poses and paths, and rev-vdW-DF2 gave the structures and the adsorbates' harmonic vibrations. r²SCAN+rVV10, optB88-vdW and RPBE are single points on those. optB88-vdW is close kin to rev-vdW-DF2, so their agreement shows little. RPBE has no dispersion, and can leave a molecule unbound on those structures, which acts as a false barrier to its landing, so its kinetics means little for bulky precursors.", "network": "The steps were listed by rule: the loss of each ligand, the scissions of small fragments, chosen transfers of H and of ligands, and the ways to volatile products. A step outside that list may be faster. A metal complex or silane that any of our cycles doses is taken only in the pose in which it lands, even where a step makes it on the face. Some have a form that is lower by 0.2 to about 2 eV, so such a step can be far too slow. A larger ligand breaks down only by the one or two routes that a rough search with the learned potential PET-MAD found easiest, and takes H in one order. That choice matters: for one Ru precursor, adding other cycles' carbon fragments cut the growth 7 to 600 times, and the precursor's own deposition thousands of times. The co-reactant by itself runs on all this cycle's steps, which depend on the precursor's ligands, so its own deposit, and whether growth counts as self-limited, can differ greatly between cycles on one face.", "rates": "Harmonic transition-state theory, on the adsorbates' own modes less a saddle's lowest, with those under 50 cm⁻¹ raised to that, and ideal gases with their full entropy. There's no tunnelling, and equivalent paths count once. Diffusion and a molecule's landing in its adsorbed state are assumed to have no barrier. An atom joins or leaves a solid, with no barrier, as a bare adatom. On a flat face a lone one usually lies well above the solid, so the last ligand may leave more easily at a real step or island. A metal atom can also do so with one of the face's O, as at a kink, and in a further run with one halogen. Either can give etching, which may or may not be real. Where DFT's layers of a compound film's own elements, or of Al or Zn, gather into islands, atoms also pass straight between those and the solids, which can speed etching as well as growth, though a step's values are a lone adatom's. Other atoms first have to leave theirs.", "simulation": "Our own mean-field rate equations, with 15 sites a nm² and nothing fitted to measurements, ran from the clean face for up to 100 cycles. Residues can go on building up for thousands, so even a growth that isn't marked as still changing may later fall, or stop. By-products never return, one with a metal, Si or B but no C or H leaves no faster than its vapour pressure in that functional allows (where it isn't also a reactant, and the calculated solids and 100 Pa of O2 can make it up; RPBE's is often many powers of ten above the others', and can give false etching), and the face keeps its structure. In a cycle, residues stay on top and block the face, and a solid that their chemical potentials favour is only noted. The precursor was also run by itself, on the steps that all its cycles on this face share, and once more with its metal's carbides, nitrides, oxides and phosphides free to grow and one atomic layer of the film within reach. Any carbon of its own can also become graphite, with no barrier, in a third such run, and in no other. In those three its own O, and its N except on a nitride, are crowded as its other fragments are. No other solid has a surface of its own, so the model can miss the growth of an oxide that ends a real window. The cycles ended sooner only where they repeated exactly, or were very slow to integrate. Any others are marked as still changing if their deposit varied by over 5% plus 0.005 atoms a nm² in the last 30, unless they swing. A swing's mean can depend on the time steps. The metal and each calculated compound of the film's two elements can grow, with no barrier to nucleation or to mixing, though a bare metal atom reaches a compound only through its pure solid, and one atomic layer of the earlier film can react in each cycle, or in the whole of a reactant's run by itself. Many windows rest on that depth. Bare foreign adatoms that are under 1e-20 a site name no solid, unless the face also holds islands of them, or bare carbon chains.", "crowding": "A fragment's binding weakens as in DFT's layers of it, or of one with the same two or more atoms other than H, and steeply beyond the densest, which a small cell can make too sharp for a large ligand. Any other, and NH3, is raised by the layer's spreading pressure times its van der Waals footprint, and if it's volatile by at most its binding. Any attraction in DFT's layers is left out, unless single atoms gather into islands. A gas with a calculated vapour pressure counts as volatile above 1e-4 Pa, a sharp switch that can itself start or stop the growth. Only this cycle's own layers lend their curves, so another cycle on this face may crowd the same fragment differently. A molecule that may lie on top of the layer takes almost no room, so one that evaporates slowly can pile up past a layer. A metal complex's saddle is raised as its reactants are, and any other by the mean of its two sides. There are no hydrogen bonds between unlike species, so NH3 and H2O are hindered too much. In 5678 of our rev-vdW-DF2 calculations of a fragment or a saddle in a layer of another, made after this rule was chosen, the mean rise was 0.52 eV, and 0.80 eV by this rule, whose mean error was 0.50 eV (77% of the rises' mean size). 40% of those layers were of O, CO, Cl or F, and 75% on pure metals. A full layer can jam, since a step's products need their whole size in it, which can give a false lack of growth. Growth can be very sensitive to those sizes: making one residue 7% smaller cut one cycle's a hundredfold, and giving fragments that differ only in H their own sizes, in place of one, moved some onsets by over 200 K, in several functionals alike. The model also assumes that H crowds only H, that bare metal atoms crowd only each other, that a co-reactant's own O, N, halogen, Si, B, Al or Zn species crowd only each other (but for O beside a halide or oxide precursor), and that all the rest crowd each other. In DFT's layers those groups do crowd each other. The assumption stands in for a real layer's defects and for reactions on top of it, so the groups' amounts can add up to more than a real face holds. One further run has a single group. Where a layer was calculated in two cells, and its lone fragment binds more strongly in the wider one than in the narrower, that gain is left out, as is any smaller repulsion."}, "checks_against_measurements": ["This model missed our pass mark against published processes (70% of each outcome right, and temperatures within 50 K, better than guessing their median and 75% in order). So did an earlier version, whose cases guided its changes. It ran at its own doses, on flat faces, and is fitted to no case, but wasn't built blind to any. Growth counted, self-limited or not, at any temperature that the paper tried, unless one foreign solid stayed favoured. The figures are rev-vdW-DF2's. Its new cases are too few for a pass. Of 6 processes that grew the metal, it grew it in 3, but all of those are just old cases with one more dose. In 6 that grew an oxide or a nitride, it grew no metal, but nothing else either. For 7 precursors, its temperatures of decomposition were a mean 219 K from the published ones (42% of the absolute temperature; +162 K with its sign), or 120 K (23%; +40 K) if their carbon can become graphite, against 85 K for guessing their median. Many of the published ones are only upper bounds, and one is disputed. On the old cases, which are no test of the changes, it grew the metal in 19 of the 24 that did (RPBE in 4, and rev-vdW-DF2 in 2 if every adsorbate crowds every other), and wrongly in 3 of the 11 that didn't. It was off by 78 K (16%; +58 K) in 18 lowest reported temperatures of growth, against 47 K for guessing, and by 267 K (50%; +255 K) in 8 of decomposition, or 126 K (24%; +37 K) with graphite, against 86 K. Temperatures outside 50 to 650 °C count as those ends, and without graphite 9 of the 15 precursors didn't decompose below 650 °C. Most of the processes that grew the metal burn the ligands of Ru, Rh or Ir, and none confirms the model's growth from a chloride, or of a silicide or an aluminide.", "The model also missed our pass mark on published processes for Co, Cu, Ni, Pt, W and four nitrides, with no silicide or aluminide among them. They were listed beforehand, but the model was then changed after runs on closely related cycles, and a few weren't calculated. In rev-vdW-DF2 it grew the metal in 13 of 15 that did (7 if every adsorbate crowds every other, and 4 in RPBE), though two of those were only a Cu precursor's own decomposition. The count stayed at 13 until more of nitrogen's steps were added, which made it 14, but that came after these results had been seen, so the gain is no test. It grew the metal in just 2 of 12 more that had been set aside as poorer tests. It grew a conducting nitride in 2 of 10 that did, and only from 450 °C. Of 28 that gave an oxide, another nitride or nothing, it wrongly grew the conductor in 11 (4 with that crowding), and nothing in 14. With O₂ or O₃ as the only co-reactant, all 12 processes of Co, Cu, Ni and W really gave oxides, but it gave the metal in 7. It was off by a mean 122 K (23% of the absolute temperature; +89 K with its sign) in 11 lowest reported temperatures of growth, most of all on the nitrides, against 79 K for guessing their median. In 11 temperatures of decomposition, many only bounds and none on Cu or Ni, it was off by 264 K (51%; +264 K), or 135 K (26%; +84 K) with graphite, against 66 K. Those figures count as 650 °C the 2 that didn't grow below that, and the 7 that didn't decompose (1 with graphite).", "Against the tabulated enthalpies of 26 whole reactions of 12 precursors (halides, carbonyls and RuO₄), for each molecule of precursor, the mean absolute error was 1.57 eV (47% of the mean size) in rev-vdW-DF2, 1.59 (47%) in r²SCAN+rVV10, 1.94 (57%) in optB88-vdW and 1.76 (52%) in RPBE. Every one was too far uphill in every method, so the methods' spread doesn't show this error. VASP repeated three of them in all but RPBE, and was a further 0.05 to 0.36 eV uphill (2% to 13% of the error). In rev-vdW-DF2, 93 differences between them of over 0.3 eV (5.1 on average) were 15% off, and 95% had the right sign. So rev-vdW-DF2 missed our pass mark (0.5 eV and 15%). For 3 that burn two precursors' ligands, the mean absolute error was 5.53 eV (8.9% of the mean size) in rev-vdW-DF2, 4.46 (7.1%) in r²SCAN+rVV10, 5.67 (9.1%) in optB88-vdW and 4.88 (7.8%) in RPBE. So rev-vdW-DF2 missed our pass mark (the same).", "Against 15 barriers of small molecules on Ru, Rh, Ir and NiAl, derived from measurements (three are those of functionals that match molecular beams, one of them RPBE), the mean absolute error was 0.41 eV (46% of the mean size) in rev-vdW-DF2, 0.50 (55%) in r²SCAN+rVV10, 0.35 (39%) in optB88-vdW and 0.16 (18%) in RPBE. On average rev-vdW-DF2 put the 7 from the gas 0.56 eV (77%) too low, the 5 splittings on the surface 0.29 eV (31%) too low and the 3 recombinations 0.28 eV (22%) too high. In rev-vdW-DF2, 29 differences between them of over 0.2 eV (0.87 on average) were 58% off, and 86% had the right sign. So rev-vdW-DF2 missed our pass mark (0.2 eV and 25%, with differences under 50% off and 85% right in sign). RPBE met it. Trends between faces are barely tested. No measured case had a halogen, a precursor or a large ligand, or was on Mo or a silicide.", "Against 9 binding energies of H, O and small molecules on Ru, Rh and Ir, derived from measurements, the mean absolute error was 0.33 eV (29% of the mean size) in rev-vdW-DF2, 0.49 (43%) in r²SCAN+rVV10, 0.33 (29%) in optB88-vdW and 0.29 (25%) in RPBE. In rev-vdW-DF2, all of them were too strong. RPBE's error is mostly that of NH₃ and two alkanes, which it binds too weakly or not at all. In rev-vdW-DF2, 7 differences between them of over 0.2 eV (0.61 on average) were 25% off, and 100% had the right sign. So rev-vdW-DF2 missed our pass mark (0.2 eV and 25%, with differences under 50% off and 85% right in sign). Trends between faces are barely tested. No measured case had a halogen, a precursor or a large ligand, or was on Mo or a compound."], "this_network": {"fragments": 81, "steps": {"with a saddle": 110, "with no saddle on their lowest proposed path": 8, "with an estimated top": 3, "dropped, since a fragment of theirs falls apart by itself": 2, "left out for want of a value": 1}, "layers": 14, "left_out": ["AlCl* + H* → Al* + HCl*"]}, "how_steps_are_given": "Each functional's list is the reaction energy and the barrier (electronic, in eV), and log10 of the rate constant per second at 200, 300 and 400 °C. All are for the bare face, and count from reactants that lie apart, so crowding changes them. A rate is the constant times each reactant's coverage, and a landing's is for one site at its dose's pressure. The bonds and the prefactor are rev-vdW-DF2's, and the prefactor goes with the electronic barrier at 300 °C. The lists of fastest steps rank only scissions, chosen transfers and desorption, and not additions or most other reverse steps, which may be faster.", "cycle": {"simulation": "rev-vdW-DF2's at 575 °C", "outcome": "self-limited growth, off the film's composition, with solid C favoured; a dose converts or removes nearly all of the main solid within reach, so the amounts may depend on that assumed depth", "its last cycle's balance for each Ni atom, to two figures, without traces but with side reactions, which an endless supply of gas can make huge": "Ni(CH2CHCH2)Cp(g) + 0.18 [Al(CH3)2Cl]2(g) + 38000 Al(CH3)2Cl(g) → 0.43 Ni2Al3(s) + 0.014 Ni3Al4(s) + 0.1 NiAl3(s) + 0.97 AlCp(g) + 18000 Al(CH3)3(g) + 8.1 AlH(CH3)2(g) + 18000 Al(CH3)Cl2(g) + 6.6 AlCl3(g) + 790 AlCl(g) + 6.8 C2H2(g) + 7.3 H2(g) + 1600 CH3(g) + 0.34 CH4(g) + 0.054 HCl(g)", "route": "One closed route along that cycle's net flows, for one unit of Ni2Al3. Others run beside it, so its net reaction needn't be the balance. On balance this route takes up no H2.", "net": {"reaction": "2 Ni(CH2CHCH2)Cp(g) + 6 Al(CH3)2Cl(g) → Ni2Al3(s) + 3 Al(CH3)Cl2(g) + 7 C2H2(g) + 11 CH3(g)", "electronic energy, and free energy at 200, 300 and 400 °C with each gas at 1 bar, in eV": {"rev-vdW-DF2": [30.37, 19.74, 17.85, 15.96], "r²SCAN+rVV10": [29.22, 18.58, 16.7, 14.81], "optB88-vdW": [29.79, 19.16, 17.27, 15.38], "RPBE": [27.83, 17.2, 15.31, 13.42]}, "agreement": "The functionals agree on the sign at 300 °C, where they differ by up to 2.54 eV, or 15% of its mean size.", "by_other_methods": {"about": "Enthalpy at 298 K, partly from measurement. The gases and the solid's free atoms are in each method, in Gaussians, with rev-vdW-DF2's vibrations. The atoms condense by their elements' measured enthalpies of sublimation (CRC Handbook, 2000), and a compound forms from its elements in rev-vdW-DF2. It has no spin–orbit coupling, whose lowering of a heavy atom would put deposition further downhill. No rate or simulation uses it. Against the tabulated enthalpies of 12 reductions of gaseous halides and oxides by H₂, the mean absolute error was 0.46 eV (20% of the mean size) in ωB97M-V, 0.55 (23%) in ωB97M(2) and 0.35 (15%) in CCSD(T). So ωB97M-V missed our pass mark (0.5 eV and 15%). On the 26 reactions by which the slabs' methods were checked, the mean absolute error was 0.72 eV (21% of the mean size) in ωB97M-V, 0.85 (25%) in ωB97M(2) and 0.32 (9.4%) in CCSD(T). On the 3 that burn ligands, the mean absolute error was 1.68 eV (2.7% of the mean size) in ωB97M-V, 1.68 (2.7%) in ωB97M(2) and 0.32 (2.1%) in CCSD(T) (on the 1 that gave a value). No scored case had Rh or Ir. The double hybrid ωB97M(2) can break down on Ni and Co complexes: it gives 4.0 eV for Ni(CO)4 → Ni + 4 CO, over twice CCSD(T)'s 1.9. No scored case had Co.", "enthalpy_at_25_°C_eV": {"CCSD(T)": 28.1, "ωB97M-V": 27.34, "ωB97M(2)": 31.04}}}, "doses": [{"dose": "Ni(CH2CHCH2)Cp", "sum": "2 Ni(CH2CHCH2)Cp(g) → 2 Ni* + 7 C2H2(g) + 3 H2(g) + 2 C*", "steps": [{"step": "Ni(CH2CHCH2)Cp(g) → Ni(CH2CHCH2)(Cp)*", "times": "2", "rev-vdW-DF2": [-3.69, 0.0, 3.8, 3.8, 3.7], "r²SCAN+rVV10": [-3.88, 0.0, 3.8, 3.8, 3.7], "optB88-vdW": [-3.78, 0.0, 3.8, 3.8, 3.7], "RPBE": [-1.91, 0.0, 3.8, 3.8, 3.7]}, {"step": "Ni(CH2CHCH2)(Cp)* → Ni(Cp)* + CH2CHCH2*", "times": "2", "rev-vdW-DF2": [-1.28, 0.13, 11.3, 11.5, 11.6], "r²SCAN+rVV10": [-1.33, 0.15, 11.1, 11.3, 11.5], "optB88-vdW": [-1.28, 0.11, 11.5, 11.7, 11.8], "RPBE": [-1.71, 0.19, 10.7, 11.0, 11.2], "bonds_at_the_saddle": "Ni–C 3.27 Å", "log10_prefactor": 12.6}, {"step": "Ni(Cp)* → Ni* + (Cp)*", "times": "2", "rev-vdW-DF2": [-0.01, 1.02, 2.1, 3.9, 5.2], "r²SCAN+rVV10": [0.29, 1.28, -0.7, 1.6, 3.2], "optB88-vdW": [-0.15, 0.91, 3.3, 4.9, 6.0], "RPBE": [0.19, 1.13, 1.0, 3.0, 4.4], "bonds_at_the_saddle": "Ni–C 2.11 Å", "log10_prefactor": 12.9}, {"step": "(Cp)* → CHCHCHCHCH*", "times": "2", "rev-vdW-DF2": [0.13, 1.61, -3.2, -0.3, 1.8], "r²SCAN+rVV10": [0.11, 1.66, -3.7, -0.7, 1.4], "optB88-vdW": [0.05, 1.55, -2.5, 0.3, 2.3], "RPBE": [0.16, 1.61, -3.2, -0.3, 1.8], "bonds_at_the_saddle": "C–C 2.47 Å", "log10_prefactor": 13.9}, {"step": "CHCHCHCHCH* → CHCHCH* + C2H2*", "times": "2", "rev-vdW-DF2": [-0.72, 0.74, 5.9, 7.3, 8.2], "r²SCAN+rVV10": [-0.75, 0.75, 5.8, 7.1, 8.1], "optB88-vdW": [-0.82, 0.66, 6.7, 7.9, 8.8], "RPBE": [-0.8, 0.7, 6.4, 7.6, 8.5], "bonds_at_the_saddle": "C–C 2.22 Å", "log10_prefactor": 13.7}, {"step": "CH2CHCH2* → CH2CHCH* + H*", "times": "2", "rev-vdW-DF2": [-0.01, 1.28, 1.6, 3.7, 5.2], "r²SCAN+rVV10": [0.04, 1.34, 1.0, 3.2, 4.8], "optB88-vdW": [-0.06, 1.29, 1.4, 3.6, 5.1], "RPBE": [0.08, 1.29, 1.5, 3.6, 5.1], "bonds_at_the_saddle": "C–H 1.57 Å", "log10_prefactor": 15.0}, {"step": "CH2CHCH* → CHCHCH* + H*", "times": "2", "rev-vdW-DF2": [-0.62, 0.88, 5.4, 6.9, 7.9], "r²SCAN+rVV10": [-0.79, 0.89, 5.3, 6.8, 7.8], "optB88-vdW": [-0.67, 0.88, 5.5, 6.9, 7.9], "RPBE": [-0.6, 0.88, 5.4, 6.9, 7.9], "bonds_at_the_saddle": "C–H 1.64 Å", "log10_prefactor": 14.6}, {"step": "CHCHCH* → CHCHC* + H*", "times": "4", "rev-vdW-DF2": [1.02, 2.05, -6.8, -3.3, -0.8], "r²SCAN+rVV10": [1.07, 2.21, -8.5, -4.7, -2.0], "optB88-vdW": [0.99, 2.07, -7.0, -3.5, -1.0], "RPBE": [1.14, 2.11, -7.4, -3.8, -1.3], "bonds_at_the_saddle": "C–H 1.82 Å", "log10_prefactor": 14.8}, {"step": "CHCHC* → C2H2* + C*", "times": "4", "rev-vdW-DF2": [-0.84, 0.97, 2.9, 4.6, 5.8], "r²SCAN+rVV10": [-0.87, 0.99, 2.7, 4.5, 5.7], "optB88-vdW": [-0.9, 0.96, 3.0, 4.7, 5.9], "RPBE": [-0.83, 1.02, 2.4, 4.2, 5.5], "bonds_at_the_saddle": "C–C 2.05 Å", "log10_prefactor": 13.2}, {"step": "C* + H* → CH*", "rev-vdW-DF2": [0.13, 1.58, -3.3, -0.4, 1.6], "r²SCAN+rVV10": [0.22, 1.69, -4.5, -1.4, 0.8], "optB88-vdW": [0.16, 1.65, -4.1, -1.1, 1.1], "RPBE": [-0.04, 1.6, -3.5, -0.6, 1.5], "bonds_at_the_saddle": "C–H 1.73 Å", "log10_prefactor": 13.5}, {"step": "CH* + C* → CHC*", "rev-vdW-DF2": [0.74, 2.26, -11.0, -6.8, -3.9], "r²SCAN+rVV10": [0.91, 2.46, -13.3, -8.7, -5.5], "optB88-vdW": [0.81, 2.29, -11.3, -7.1, -4.1], "RPBE": [0.83, 2.32, -11.7, -7.4, -4.4], "bonds_at_the_saddle": "C–C 2.28 Å", "log10_prefactor": 13.0}, {"step": "CHC* + H* → C2H2*", "rev-vdW-DF2": [-0.5, 0.89, 3.3, 5.0, 6.2], "r²SCAN+rVV10": [-0.42, 0.88, 3.4, 5.1, 6.2], "optB88-vdW": [-0.5, 0.95, 2.7, 4.4, 5.7], "RPBE": [-0.64, 0.91, 3.2, 4.9, 6.1], "bonds_at_the_saddle": "C–H 1.76 Å", "log10_prefactor": 12.8}, {"step": "C2H2* → C2H2(g)", "times": "7", "rev-vdW-DF2": [3.11, 3.11, -15.7, -10.0, -6.0], "r²SCAN+rVV10": [3.21, 3.21, -16.8, -10.9, -6.8], "optB88-vdW": [3.15, 3.15, -16.2, -10.4, -6.3], "RPBE": [2.53, 2.53, -9.6, -5.0, -1.7], "log10_prefactor": 17.3}, {"step": "2 H* → H2*", "times": "3", "rev-vdW-DF2": [1.0, 1.2, 0.7, 2.9, 4.5], "r²SCAN+rVV10": [1.13, 1.35, -0.9, 1.6, 3.4], "optB88-vdW": [1.07, 1.28, -0.2, 2.2, 3.9], "RPBE": [0.84, 1.16, 1.1, 3.3, 4.8], "bonds_at_the_saddle": "H–H 0.83 Å", "log10_prefactor": 13.5}, {"step": "H2* → H2(g)", "times": "3", "rev-vdW-DF2": [0.04, 0.04, 11.3, 11.2, 11.1], "r²SCAN+rVV10": [0.03, 0.03, 11.4, 11.3, 11.2], "optB88-vdW": [0.05, 0.05, 11.2, 11.1, 11.0], "RPBE": [0.0, 0.0, 11.7, 11.5, 11.4], "log10_prefactor": 11.5}]}, {"dose": "Al(CH3)2Cl", "sum": "6 Al(CH3)2Cl(g) + 2 Ni* → Ni2Al3(s) + 3 Al(CH3)Cl2(g) + 9 CH3(g)", "steps": [{"step": "Al(CH3)2Cl(g) → Al(CH3)2Cl*", "times": "6", "rev-vdW-DF2": [-1.97, 0.0, 4.7, 4.9, 4.8], "r²SCAN+rVV10": [-2.16, 0.0, 4.0, 4.8, 4.8], "optB88-vdW": [-2.01, 0.0, 4.5, 4.9, 4.8], "RPBE": [-1.07, 0.0, 4.9, 4.9, 4.8]}, {"step": "Al(CH3)2Cl* → Al(CH3)Cl* + CH3*", "times": "6", "rev-vdW-DF2": [-0.46, 0.0, 12.4, 12.3, 12.3], "r²SCAN+rVV10": [-0.4, 0.02, 12.2, 12.2, 12.2], "optB88-vdW": [-0.49, 0.0, 12.4, 12.4, 12.4], "RPBE": [-0.6, 0.0, 12.4, 12.3, 12.4], "bonds_at_the_saddle": "Al–C 2.42 Å", "log10_prefactor": 12.3}, {"step": "Al(CH3)Cl* → Al(CH3)* + Cl*", "times": "3", "rev-vdW-DF2": [-0.55, 0.11, 11.9, 12.1, 12.3], "r²SCAN+rVV10": [-0.61, 0.16, 11.3, 11.6, 11.8], "optB88-vdW": [-0.54, 0.09, 12.1, 12.3, 12.4], "RPBE": [-0.64, 0.09, 12.2, 12.3, 12.4], "bonds_at_the_saddle": "Al–Cl 2.99 Å", "log10_prefactor": 13.1}, {"step": "Al(CH3)Cl* + Cl* → Al(CH3)Cl2*", "times": "3", "rev-vdW-DF2": [-0.03, 0.22, 10.4, 10.9, 11.1], "r²SCAN+rVV10": [-0.05, 0.26, 10.0, 10.5, 10.8], "optB88-vdW": [-0.05, 0.18, 10.8, 11.1, 11.4], "RPBE": [0.02, 0.24, 10.2, 10.6, 10.9], "bonds_at_the_saddle": "Al–Cl 3.27 Å", "log10_prefactor": 12.8}, {"step": "Al(CH3)Cl2* → Al(CH3)Cl2(g)", "times": "3", "rev-vdW-DF2": [2.57, 2.57, -9.4, -4.8, -1.6], "r²SCAN+rVV10": [2.75, 2.75, -11.3, -6.4, -3.0], "optB88-vdW": [2.64, 2.64, -10.1, -5.4, -2.1], "RPBE": [1.71, 1.71, -0.3, 2.7, 4.8], "log10_prefactor": 17.8}, {"step": "Al(CH3)* → Al* + CH3*", "times": "3", "note": "Its top isn't a converged saddle, but is held where a learned potential's was.", "rev-vdW-DF2": [-0.22, 0.78, 3.4, 4.8, 5.8], "r²SCAN+rVV10": [-0.27, 0.82, 3.0, 4.5, 5.5], "optB88-vdW": [-0.23, 0.81, 3.1, 4.6, 5.6], "RPBE": [0.01, 1.11, 0.0, 2.0, 3.4], "log10_prefactor": 11.7}, {"step": "CH3* → CH3(g)", "times": "9", "rev-vdW-DF2": [2.71, 2.71, -12.1, -7.3, -4.0], "r²SCAN+rVV10": [2.61, 2.61, -11.1, -6.5, -3.3], "optB88-vdW": [2.72, 2.72, -12.2, -7.4, -4.1], "RPBE": [2.31, 2.31, -7.9, -3.9, -1.0], "log10_prefactor": 16.5}, {"step": "Ni* → Ni(s)", "times": "2", "reaction_energy_eV": {"rev-vdW-DF2": 0.21, "r²SCAN+rVV10": -0.05, "optB88-vdW": 0.28, "RPBE": 0.38}}, {"step": "2/3 Ni(s) + Al* → 1/3 Ni2Al3(s)", "times": "3", "reaction_energy_eV": {"rev-vdW-DF2": -0.52, "r²SCAN+rVV10": -0.55, "optB88-vdW": -0.47, "RPBE": -0.51}}]}, {"dose": "H2", "sum": "3 H2(g) + 2 C* → 2 CH3(g)", "steps": [{"step": "H2(g) → H2*", "times": "3", "rev-vdW-DF2": [-0.04, 0.0, 5.8, 5.7, 5.7], "r²SCAN+rVV10": [-0.03, 0.0, 5.8, 5.7, 5.7], "optB88-vdW": [-0.05, 0.0, 5.8, 5.7, 5.7], "RPBE": [0.0, 0.0, 5.8, 5.7, 5.7]}, {"step": "H2* → 2 H*", "times": "3", "rev-vdW-DF2": [-1.0, 0.2, 8.2, 8.5, 8.6], "r²SCAN+rVV10": [-1.13, 0.22, 7.9, 8.3, 8.5], "optB88-vdW": [-1.07, 0.22, 8.0, 8.3, 8.5], "RPBE": [-0.84, 0.32, 6.9, 7.4, 7.7], "bonds_at_the_saddle": "H–H 0.83 Å", "log10_prefactor": 10.2}, {"step": "C* + H* → CH*", "times": "2", "values": "as above"}, {"step": "CH* + H* → CH2*", "times": "2", "rev-vdW-DF2": [-0.05, 1.6, -3.2, -0.3, 1.7], "r²SCAN+rVV10": [-0.01, 1.75, -4.9, -1.7, 0.6], "optB88-vdW": [-0.02, 1.65, -3.8, -0.8, 1.3], "RPBE": [-0.07, 1.65, -3.8, -0.8, 1.3], "bonds_at_the_saddle": "C–H 1.61 Å", "log10_prefactor": 13.7}, {"step": "CH2* + H* → CH3*", "times": "2", "rev-vdW-DF2": [0.2, 1.49, -2.5, 0.2, 2.2], "r²SCAN+rVV10": [0.18, 1.53, -2.9, -0.1, 1.9], "optB88-vdW": [0.26, 1.6, -3.6, -0.7, 1.4], "RPBE": [0.08, 1.49, -2.4, 0.3, 2.2], "bonds_at_the_saddle": "C–H 1.59 Å", "log10_prefactor": 13.4}, {"step": "CH3* → CH3(g)", "times": "2", "values": "as above"}]}]}, "competing_reactions": {"fastest_steps_of_each_reactant_and_ligand": {"Ni(CH2CHCH2)(Cp)*": [{"step": "Ni(CH2CHCH2)(Cp)* → Ni(Cp)* + CH2CHCH2*", "values": "as above"}, {"step": "Ni(CH2CHCH2)(Cp)* → Ni(CH2CHCH2)* + (Cp)*", "rev-vdW-DF2": [-1.24, 0.18, 10.4, 10.9, 11.2], "r²SCAN+rVV10": [-1.31, 0.18, 10.4, 10.9, 11.2], "optB88-vdW": [-1.22, 0.18, 10.5, 10.9, 11.2], "RPBE": [-1.4, 0.02, 12.1, 12.3, 12.4], "bonds_at_the_saddle": "Ni–C 2.69 Å", "log10_prefactor": 12.5}, {"step": "Ni(CH2CHCH2)(Cp)* → Ni(CH2CHCH)(Cp)* + H*", "rev-vdW-DF2": [-0.39, 0.78, 5.1, 6.4, 7.3], "r²SCAN+rVV10": [-0.42, 0.88, 4.0, 5.5, 6.6], "optB88-vdW": [-0.43, 0.75, 5.4, 6.7, 7.5], "RPBE": [-0.36, 0.68, 6.1, 7.2, 8.0], "bonds_at_the_saddle": "C–H 1.42 Å", "log10_prefactor": 13.3}, {"step": "Ni(CH2CHCH2)(Cp)* → Ni(CH2CHCH2)Cp(g)", "rev-vdW-DF2": [3.69, 3.69, -21.4, -14.4, -9.6], "r²SCAN+rVV10": [3.88, 3.88, -23.5, -16.1, -11.0], "optB88-vdW": [3.78, 3.78, -22.4, -15.2, -10.2], "RPBE": [1.91, 1.91, -2.5, 1.2, 3.7], "log10_prefactor": 18.0}], "Al(CH3)2Cl*": [{"step": "Al(CH3)2Cl* → Al(CH3)Cl* + CH3*", "values": "as above"}, {"step": "Al(CH3)2Cl* → Al(CH3)2* + Cl*", "rev-vdW-DF2": [-0.19, 0.16, 11.1, 11.4, 11.6], "r²SCAN+rVV10": [-0.22, 0.19, 10.8, 11.1, 11.4], "optB88-vdW": [-0.14, 0.17, 11.1, 11.4, 11.6], "RPBE": [-0.27, 0.14, 11.4, 11.6, 11.8], "bonds_at_the_saddle": "Al–Cl 3.12 Å", "log10_prefactor": 12.8}, {"step": "Al(CH3)2Cl* → Al(CH3)2Cl(g)", "rev-vdW-DF2": [1.97, 1.97, -2.6, 0.9, 3.4], "r²SCAN+rVV10": [2.16, 2.16, -4.6, -0.7, 2.0], "optB88-vdW": [2.01, 2.01, -3.0, 0.6, 3.1], "RPBE": [1.07, 1.07, 7.0, 8.8, 10.1], "log10_prefactor": 18.2}], "H2*": [{"step": "H2* → H2(g)", "values": "as above"}, {"step": "H2* → 2 H*", "values": "as above"}], "CH2CHCH2*": [{"step": "CH2CHCH2* → CH2CHCH* + H*", "values": "as above"}], "(Cp)*": [{"step": "(Cp)* → cyclo[CCHCHCHCH]* + H*", "rev-vdW-DF2": [0.23, 1.55, -2.0, 0.6, 2.5], "r²SCAN+rVV10": [0.15, 1.56, -2.1, 0.6, 2.5], "optB88-vdW": [0.21, 1.63, -2.8, 0.0, 1.9], "RPBE": [0.24, 1.66, -3.2, -0.3, 1.7], "bonds_at_the_saddle": "C–H 1.52 Å", "log10_prefactor": 14.3}, {"step": "(Cp)* → CHCHCHCHCH*", "values": "as above"}], "CH3*": [{"step": "CH3* → CH2* + H*", "rev-vdW-DF2": [-0.2, 1.3, -0.3, 1.8, 3.4], "r²SCAN+rVV10": [-0.18, 1.35, -0.9, 1.4, 2.9], "optB88-vdW": [-0.26, 1.34, -0.7, 1.5, 3.0], "RPBE": [-0.08, 1.41, -1.5, 0.8, 2.5], "bonds_at_the_saddle": "C–H 1.59 Å", "log10_prefactor": 13.2}, {"step": "CH3* → CH3(g)", "values": "as above"}]}, "the_precursor_alone": {"about": "One dose and purge of the precursor on the clean face at 400 °C, in rev-vdW-DF2's simulation.", "gases_given_off_less_taken_up_per_nm2": {"H2(g)": 4.8, "Ni(CH2CHCH2)Cp(g)": -4.7, "AlCp(g)": 4.1, "C2H2(g)": 0.69, "CpH(g)": 0.3, "CH3CHCH2(g)": 0.071}, "left_on_each_nm2": {"Ni*": 7.2, "CHCHCH*": 4.0, "C*": 0.68, "Al(Cp)*": 0.27, "CHCHCHCCH*": 0.079}, "one_of_its_routes": "5/2 NiAl(s) + Ni(CH2CHCH2)Cp(g) → 1/2 Ni5Al3(s) + AlCp(g) + Ni* + CHCHCH* + H2(g)", "steps": [{"step": "Ni(CH2CHCH2)Cp(g) → Ni(CH2CHCH2)(Cp)*", "values": "as above"}, {"step": "Ni(CH2CHCH2)(Cp)* → Ni(CH2CHCH2)* + (Cp)*", "values": "as above"}, {"step": "Ni(CH2CHCH2)* → Ni(CH2CHCH)* + H*", "rev-vdW-DF2": [-0.04, 0.85, 5.7, 7.0, 7.9], "r²SCAN+rVV10": [-0.02, 0.91, 5.0, 6.4, 7.4], "optB88-vdW": [-0.12, 0.84, 5.7, 7.0, 7.9], "RPBE": [-0.03, 0.93, 4.8, 6.2, 7.3], "bonds_at_the_saddle": "C–H 1.66 Å", "log10_prefactor": 14.4}, {"step": "Ni(CH2CHCH)* → Ni* + CH2CHCH*", "rev-vdW-DF2": [-0.01, 0.45, 8.5, 9.3, 9.9], "r²SCAN+rVV10": [0.32, 0.66, 6.3, 7.5, 8.3], "optB88-vdW": [-0.15, 0.37, 9.4, 10.0, 10.5], "RPBE": [-0.01, 0.5, 8.0, 8.9, 9.5], "bonds_at_the_saddle": "Ni–C 2.71 Å", "log10_prefactor": 13.3}, {"step": "CH2CHCH* → CHCHCH* + H*", "values": "as above"}, {"step": "2 H* → H2*", "values": "as above"}, {"step": "H2* → H2(g)", "values": "as above"}, {"step": "5/2 NiAl(s) → 1/2 Ni5Al3(s) + Al*", "reaction_energy_eV": {"rev-vdW-DF2": 0.49, "r²SCAN+rVV10": 0.64, "optB88-vdW": 0.39, "RPBE": 0.51}}, {"step": "Al* + (Cp)* → Al(Cp)*", "rev-vdW-DF2": [0.95, 1.54, -3.4, -0.5, 1.5], "r²SCAN+rVV10": [1.11, 1.71, -5.2, -2.1, 0.2], "optB88-vdW": [0.94, 1.53, -3.3, -0.5, 1.5], "RPBE": [1.07, 1.58, -3.8, -0.9, 1.2], "bonds_at_the_saddle": "Al–C 2.66 Å", "log10_prefactor": 13.0}, {"step": "Al(Cp)* → AlCp(g)", "rev-vdW-DF2": [2.57, 2.57, -9.3, -4.5, -1.2], "r²SCAN+rVV10": [2.79, 2.79, -11.6, -6.4, -2.8], "optB88-vdW": [2.61, 2.61, -9.7, -4.8, -1.4], "RPBE": [1.37, 1.37, 3.5, 6.0, 7.8], "log10_prefactor": 18.1}]}, "by_thermodynamics": {"about": "Each reactant's most favourable overall reaction by itself or with the film, whatever its rate, among the calculated solids and this network's gases, by rev-vdW-DF2's free energy at 300 °C.", "Ni(CH2CHCH2)Cp": {"reaction": "3/2 NiAl(s) + Ni(CH2CHCH2)Cp(g) → 1/2 Ni5Al3(s) + 11/2 C(s) + 5/2 CH4(g)", "electronic energy, and free energy at 200, 300 and 400 °C with each gas at 1 bar, in eV": {"rev-vdW-DF2": [-4.69, -5.39, -5.53, -5.65], "r²SCAN+rVV10": [-4.73, -5.43, -5.56, -5.68], "optB88-vdW": [-4.82, -5.52, -5.65, -5.78], "RPBE": [-3.86, -4.56, -4.69, -4.82]}, "agreement": "The functionals agree on the sign at 300 °C, where they differ by up to 0.96 eV, or 18% of its mean size."}, "Al(CH3)2Cl": {"reaction": "4/3 NiAl(s) + Al(CH3)2Cl(g) → 2/3 Ni2Al3(s) + 1/3 AlCl3(s) + 1/2 C(s) + 3/2 CH4(g)", "electronic energy, and free energy at 200, 300 and 400 °C with each gas at 1 bar, in eV": {"rev-vdW-DF2": [-1.4, -1.21, -1.17, -1.13], "r²SCAN+rVV10": [-1.47, -1.28, -1.24, -1.2], "optB88-vdW": [-1.41, -1.22, -1.18, -1.15], "RPBE": [-0.9, -0.7, -0.67, -0.63]}, "agreement": "The functionals agree on the sign at 300 °C, where they differ by up to 0.57 eV, or 54% of its mean size."}, "H2": "none"}, "decomposition_in_the_gas": {"method": "Single points in Gaussian bases in our DFT code, on PBE0-D3(BJ) structures, for the single steps that a search with the learned potential OrbMol-v2 found likeliest. Saddles have transition-state theory's rates, and bonds that break without one a ceiling, from rejoining at every collision. The rates are for 10 Pa of the vapour in 100 Pa of N2, and are forward ones alone, so less is lost where the products rejoin. Surfaces, chains and routes of several steps aren't counted, and can be far faster. Against 5 measured rates of silanes' and aluminium alkyls' eliminations at high pressure, the rates were off by a mean factor of 18.1 in ωB97M-V, 19.8 in PBE0-D3(BJ) and 86.0 in r²SCAN-D4. As free-energy barriers, in ωB97M-V, 8 differences between them of over 0.2 eV (0.68 on average) were 29% off, and 100% had the right sign. So ωB97M-V missed our pass mark (tenfold, with differences under 50% off and 85% right in sign). No transition metal's rate was checked, nor the slowing at low pressure. These rates aren't in the simulation.", "Ni(CH2CHCH2)Cp": {"fastest_at_400_°C": "Ni(CH2CHCH2)Cp → NiHCp + CH2CCH2", "doubts": ["Some of these results are doubtful; see the notes after them."], "log10 of a ceiling on the calculated channels' forward rate per second at 200, 300 and 400 °C": {"ωB97M-V": [-7.3, -2.6, 0.7], "PBE0-D3(BJ)": [-8.6, -3.6, -0.2], "r²SCAN-D4": [-12.4, -6.8, -2.9], "ωB97M(2)": [-23.1, -15.6, -10.4], "CCSD(T)": [-15.0, -8.9, -4.7]}, "notes_on_the_results": {"doubts": ["The fastest channel, Ni(CH2CHCH2)Cp → NiHCp + CH2CCH2, needs a change of spin, so its real rate may be lower by many powers of ten.", "ωB97M-V's energy of Ni(CH2CHCH2)Cp → NiHCp + CH2CCH2 is 70 kJ/mol below CCSD(T)'s 337 (both electronic), so the main value is unsure.", "The energy of Ni(CH2CHCH2)Cp → NiHCp + CH2CCH2 by ωB97M(2) lies 97 kJ/mol outside the other functionals' 267 to 313 (all electronic). Either side may be wrong."]}}, "Al(CH3)2Cl": {"fastest_at_400_°C": "Al(CH3)2Cl → Al(CH3)Cl + CH3", "doubts": ["Some of these results are doubtful; see the notes after them."], "log10 of a ceiling on the calculated channels' forward rate per second at 200, 300 and 400 °C": {"ωB97M-V": [-21.8, -14.8, -9.9], "PBE0-D3(BJ)": [-19.4, -12.7, -8.2], "r²SCAN-D4": [-18.0, -11.5, -7.2], "ωB97M(2)": [-21.3, -14.4, -9.6], "CCSD(T)": [-20.6, -13.8, -9.1]}, "notes_on_the_results": {"doubts": ["The splitting of Al2(CH3)4Cl2 isn't counted as decomposition. In ωB97M-V, 0.942% of the formula units in 10 Pa are single Al(CH3)2Cl at 100 °C, and 100% at 400 °C. The total lacks their reactions with each other, and the oligomers' own channels."]}}, "H2": {"fastest_at_400_°C": "H2 → 2 H", "log10 of a ceiling on the calculated channels' forward rate per second at 200, 300 and 400 °C": {"ωB97M-V": [-39.8, -31.6, -25.8], "PBE0-D3(BJ)": [-38.0, -30.1, -24.5], "r²SCAN-D4": [-39.4, -31.3, -25.6], "ωB97M(2)": [-39.8, -31.6, -25.8], "CCSD(T)": [-40.2, -31.9, -26.1]}}}}, "simulated_growth": {"about": "Simulated every 25 °C. Growth is the metal's atoms a nm² in the last cycle, and counts from 0.15. It's unlimited, as in chemical vapour deposition, if it's over 30 or if a dose of the precursor by itself still deposits over a quarter as much after 200 to 1,900 s of it, on the shared steps, which lack any traps or routes that this cycle's add. That deposit may then still be changing, by tenfold or more. What one reactant deposits otherwise is named at about that share, and etching is a net loss of the metal. Such rates assume an endless supply of gas. Self-limited growth needn't be saturated, since the cycle may clear the residues that stop a reactant by itself. A window is where growth is self-limited, the metal's share of the deposit is within 9 at.% of the film's, the precursor doesn't go on depositing with its residues, and no foreign solid is named. One is named only if it's favoured at the end of every dose (in unlimited growth, of the precursor's), among the elements and the incomplete set of compounds, nearly all binary, that were calculated. The face also has to hold over one atom a nm² of each of its foreign elements, even if only in whole ligands, so a solid may be favoured within a window too. Of several, the one that gains most for each of its atoms is named, though another may be more stable. All four functionals put every checked deposition from a halide, a carbonyl or RuO4 too far uphill, by about half of its enthalpy's mean size, so a lack of growth, or etching, may be false even where they agree.", "doubt": "Any metal from the precursor by itself grows at this compound face's rates, though it would soon cover the face, so such growth may be false. As the precursor lands, a ligand already lets go of much of its hold on the metal, so its binding includes that, and its first barriers aren't those of the whole molecule. Whether a search finds such a form is partly chance, and can make similar precursors' binding differ by over 2 eV. The precursor's carbon has no sink in the model's main runs, so any that stays shuts the face, and limits the growth by assumption. A lack of deposition by the precursor alone, or a window's upper end, is therefore no sign that it's stable. In the other limit, if its carbon can also become graphite with no barrier, which may be too easy, the precursor alone first goes on depositing at 450 °C in rev-vdW-DF2. Only bare C atoms and chains become graphite, so any other fragments can jam the face, and delay that by over 100 K. At 300 °C in optB88-vdW, where no growth is given, Ni starts to deposit within 200 more cycles, though perhaps not as the pure film. A functional was run so long at one temperature at most, so growth may start late at others too. In rev-vdW-DF2 at 350 to 375 °C a dose converts or removes nearly all of the main solid in the one layer within reach, so with a deeper reach it might go on. Near or below the simulated amounts of C*, DFT's layers rebuild the face or react, so their saturation is unsure, and a real face may go on reacting.", "rev-vdW-DF2": {"°C": [100, 150, 200, 250, 300, 350, 400], "Ni in a cycle": [0, 0, 0, 0, 0.25, 1.6, 2.0], "Al in a cycle": [0, 0, 0, 0.02, 0.27, 2.3, 8.2], "Ni from the precursor alone, with no sink for its carbon": [0, 0, 0, 0, 0, -0.0083, 0], "Ni from the precursor alone, if its residues can form solids, and its carbon graphite, with no barrier": [0, 0, 0, 0, 0, -0.034, 0.026], "atoms from Al(CH3)2Cl alone, in one dose after a long exposure of the clean face": [0, 0, 0, 0, 0.43, 3.4, 31], "still_changing_in_the_last_cycle": "200 and 275 to 300 °C", "earlier_cycles_that_did_grow_where_the_last_doesn't,_if_ten_or_more": {"225 °C": 11}, "C left in broken ligands by its first dose": [9.6, 10, 12, 13, 14, 14, 13], "at_275_°C_where_the_cycles_give_no_growth": {"left_on_each_nm2": {"Cl*": 6.5, "CHCHCH*": 4.4, "Al*": 3.2, "CH2*": 0.61}, "most_limiting_step": "CH3* → CH2* + H*, in the dose and purge of Al(CH3)2Cl. Its barrier on the bare face is 1.30 eV. Made ten times faster both ways, it raises the growth a few cycles later from 0.026 to 0.14, the most of 20 tried that pile up no residue. Over the last 20 of 200 more cycles the mean growth is 0.11 with that haste, and 0.035 without."}}, "r²SCAN+rVV10": {"outcomes": {"50 to 75 °C": "no growth of NiAl", "100 to 250 °C": "no growth of NiAl, with solid C favoured", "275 to 350 °C": "growth, off the film's composition, with solid C favoured; the co-reactant by itself, from the clean face, goes on depositing its own metal", "375 to 425 °C": "the cycles deposit an excess of the co-reactant's metal, off the film's composition, with solid C favoured; the co-reactant by itself, from the clean face, goes on depositing its own metal", "450 to 500 °C": "the cycles deposit an excess of the co-reactant's metal, off the film's composition, with solid C favoured; a dose converts or removes nearly all of the main solid within reach, so the amounts may depend on that assumed depth; the co-reactant by itself, from the clean face, goes on depositing its own metal", "525 to 625 °C": "the cycles deposit an excess of the co-reactant's metal, off the film's composition, with solid Al4C3 favoured; a dose converts or removes nearly all of the main solid within reach, so the amounts may depend on that assumed depth; the co-reactant by itself, from the clean face, goes on depositing its own metal", "650 °C": "the cycles deposit an excess of the co-reactant's metal, off the film's composition, with solid Al4C3 favoured; a dose converts or removes nearly all of the main solid within reach, so the amounts may depend on that assumed depth; the co-reactant by itself, from the clean face, goes on depositing its own metal; the precursor by itself deposits more if its residues can form Ni3C (which is unstable to its elements at 300 °C, and so stands for an impure film)"}, "°C": [100, 150, 200, 250, 300, 350, 400], "Ni in a cycle": [0, 0.0089, 0, 0.14, 0.31, 0.87, 2.4], "Al in a cycle": [0, 0.0095, 0.018, 0.21, 0.98, 15, 150], "Ni from the precursor alone, with no sink for its carbon": [0, 0, 0, 0, 0, 0, 0.0055], "Ni from the precursor alone, if its residues can form solids, and its carbon graphite, with no barrier": [0, 0, 0, 0, 0, 0, 0.016], "atoms from Al(CH3)2Cl alone, in one dose after a long exposure of the clean face": [0, 0, 0, 0.078, 12, 90, 450], "still_changing_in_the_last_cycle": "300 °C", "C left in broken ligands by its first dose": [9.6, 10, 11, 13, 14, 14, 14], "at_250_°C_where_the_cycles_give_no_growth": {"left_on_each_nm2": {"Cl*": 7.2, "CHCHCH*": 4.2, "Al*": 4.1, "CH2*": 0.58}, "most_limiting_step": "None was confirmed. Making CH3* → CH3(g) ten times faster both ways raises the growth a few cycles later from 0.14 to 0.33, the most of 18 tried that pile up no residue, but that gain fades. Over the last 20 of 200 more cycles the mean growth is 0.17 with that haste, and 0.14 without. No other step was followed so long."}}, "optB88-vdW": {"°C": [100, 150, 200, 250, 300, 350, 400], "Ni in a cycle": [0, 0, 0.014, 0, 0.069, 1.9, 2.8], "Al in a cycle": [0, 0, 0.014, 0.0053, 0.1, 2.8, 10], "Ni from the precursor alone, with no sink for its carbon": [-0.0077, 0, 0, 0, 0, -0.0096, 0], "Ni from the precursor alone, if its residues can form solids, and its carbon graphite, with no barrier": [-0.0077, 0, 0, 0, 0, 0.017, 0.061], "atoms from Al(CH3)2Cl alone, in one dose after a long exposure of the clean face": [0, 0, 0, 0, 0.48, 3.9, 21], "still_changing_in_the_last_cycle": "225 to 300 °C", "earlier_cycles_that_did_grow_where_the_last_doesn't,_if_ten_or_more": {"250 °C": 11}, "C left in broken ligands by its first dose": [6.8, 10, 13, 14, 14, 14, 13], "at_300_°C_where_the_cycles_give_no_growth": {"left_on_each_nm2": {"Cl*": 5.2, "CHCHCH*": 4.3, "Al*": 3.7, "CH2*": 0.89}, "Ni in a cycle, as the mean of the last 20 of 200 more": 0.15, "most_limiting_step": "CH3* → CH3(g), in the dose and purge of Al(CH3)2Cl. Its barrier on the bare face is 2.72 eV. Made ten times faster both ways, it raises the growth a few cycles later from 0.073 to 0.56, the most of 20 tried that pile up no residue. Over the last 20 of 200 more cycles the mean growth is 0.94 with that haste, and 0.15 without."}}, "RPBE": {"outcomes": {"50 to 100 °C": "no growth of NiAl", "125 to 250 °C": "no growth of NiAl, with solid C favoured", "275 to 300 °C": "no growth of NiAl, with solid C favoured; the co-reactant by itself, from the clean face, goes on depositing its own metal", "325 °C": "the cycles deposit an excess of the co-reactant's metal, with solid C favoured; the co-reactant by itself, from the clean face, goes on depositing its own metal", "350 to 375 °C": "growth, off the film's composition, with solid C favoured; the co-reactant by itself, from the clean face, goes on depositing its own metal", "400 to 450 °C": "the cycles deposit an excess of the co-reactant's metal, off the film's composition, with solid C favoured; the co-reactant by itself, from the clean face, goes on depositing its own metal", "475 to 625 °C": "the cycles deposit an excess of the co-reactant's metal, off the film's composition, with solid C favoured; a dose converts or removes nearly all of the main solid within reach, so the amounts may depend on that assumed depth; the co-reactant by itself, from the clean face, goes on depositing its own metal", "650 °C": "the cycles deposit an excess of the co-reactant's metal, off the film's composition, with solid C favoured; a dose converts or removes nearly all of the main solid within reach, so the amounts may depend on that assumed depth; the co-reactant by itself, from the clean face, goes on depositing its own metal; the precursor by itself deposits more if its residues can form Ni3C (which is unstable to its elements at 300 °C, and so stands for an impure film)"}, "°C": [100, 150, 200, 250, 300, 350, 400], "Ni in a cycle": [0, 0.008, 0, 0, 0.077, 0.36, 1.8], "Al in a cycle": [0, 0.008, 0.009, 0, 0.24, 6.1, 59], "Ni from the precursor alone, with no sink for its carbon": [0, 0, 0, 0, 0, -0.0076, 0], "Ni from the precursor alone, if its residues can form solids, and its carbon graphite, with no barrier": [0, 0, 0, 0, 0, -0.014, 0.017], "atoms from Al(CH3)2Cl alone, in one dose after a long exposure of the clean face": [0.012, 0, 0, 0.064, 3.7, 29, 120], "still_changing_in_the_last_cycle": "175 and 275 °C", "earlier_cycles_that_did_grow_where_the_last_doesn't,_if_ten_or_more": {"200 °C": 15}, "C left in broken ligands by its first dose": [9.6, 12, 12, 12, 12, 12, 12], "at_300_°C_where_the_cycles_give_no_growth": {"left_on_each_nm2": {"Al*": 8.7, "CHCHCH*": 3.8, "Al(CH3)*": 1.9, "AlH*": 1.1}, "most_limiting_step": "Ni(CH2CHCH2)(Cp)* → Ni(Cp)* + CH2CHCH2*, in the dose and purge of Ni(CH2CHCH2)Cp. Its barrier on the bare face is 0.19 eV. Made ten times faster both ways, it raises the growth a few cycles later from 0.077 to 0.15, the most of 35 tried that pile up no residue. Over the last 20 of 200 more cycles the mean growth is 0.15 with that haste, and 0.077 without."}}, "rev-vdW-DF2, if every adsorbate crowds every other": {"50 to 125 °C": "no growth of NiAl", "150 to 425 °C": "no growth of NiAl, with solid C favoured", "450 °C": "self-limited growth, with solid C favoured", "475 °C": "self-limited growth, with solid C favoured; a dose converts or removes nearly all of the main solid within reach, so the amounts may depend on that assumed depth", "500 °C": "self-limited growth, off the film's composition, with solid C favoured; a dose converts or removes nearly all of the main solid within reach, so the amounts may depend on that assumed depth", "525 °C": "unlimited growth, off the film's composition, with solid C favoured; a dose converts or removes nearly all of the main solid within reach, so the amounts may depend on that assumed depth; the precursor by itself deposits more if its residues can form Ni3C (which is unstable to its elements at 300 °C, and so stands for an impure film)", "550 to 625 °C": "unlimited growth, off the film's composition, with solid C favoured; a dose converts or removes nearly all of the main solid within reach, so the amounts may depend on that assumed depth", "650 °C": "unlimited growth, off the film's composition, with solid C favoured"}, "rev-vdW-DF2, if a metal atom can join or leave the film with one halogen, as at a kink": {"50 °C": "no growth of NiAl", "75 to 275 °C": "no growth of NiAl, with solid C favoured", "300 to 325 °C": "growth, with solid C favoured; the co-reactant by itself, from the clean face, goes on depositing its own metal", "350 to 375 °C": "growth, off the film's composition, with solid C favoured; a dose converts or removes nearly all of the main solid within reach, so the amounts may depend on that assumed depth; the co-reactant by itself, from the clean face, goes on depositing its own metal", "400 to 425 °C": "growth, off the film's composition, with solid C favoured; the co-reactant by itself, from the clean face, goes on depositing its own metal", "450 to 550 °C": "the cycles deposit an excess of the co-reactant's metal, off the film's composition, with solid C favoured; a dose converts or removes nearly all of the main solid within reach, so the amounts may depend on that assumed depth; the co-reactant by itself, from the clean face, goes on depositing its own metal", "575 °C": "self-limited growth, off the film's composition, with solid C favoured; a dose converts or removes nearly all of the main solid within reach, so the amounts may depend on that assumed depth", "600 to 625 °C": "self-limited growth, off the film's composition, with solid C favoured; a dose converts or removes nearly all of the main solid within reach, so the amounts may depend on that assumed depth; the precursor by itself deposits more if its residues can form Ni3C (which is unstable to its elements at 300 °C, and so stands for an impure film)", "650 °C": "unlimited growth, off the film's composition, with solid C favoured; a dose converts or removes nearly all of the main solid within reach, so the amounts may depend on that assumed depth; the precursor by itself deposits more if its residues can form Ni3C (which is unstable to its elements at 300 °C, and so stands for an impure film)"}}, "one_simulated_cycle": {"about": "Cycle 6 of rev-vdW-DF2's simulation at 575 °C, on each nm². Only the largest amounts are given.", "doses": [{"dose": "Ni(CH2CHCH2)Cp", "gases_given_off_less_taken_up": {"H2(g)": 11, "C2H2(g)": 9.3, "Ni(CH2CHCH2)Cp(g)": -7.7, "AlCp(g)": 7.3, "CpH(g)": 0.077, "CH3CHCH2(g)": 0.0099}, "left_after_its_purge": {"C*": 8.6, "Ni*": 5.1, "C2*": 0.25}, "change_in_solids": {"NiAl(s)": 7.9, "Ni2Al3(s)": -2.4, "NiAl3(s)": -0.57, "Ni3Al4(s)": -0.052, "Ni5Al3(s)": 0.047}}, {"dose": "Al(CH3)2Cl", "gases_given_off_less_taken_up": {"Al(CH3)2Cl(g)": -290000, "Al(CH3)3(g)": 140000, "Al(CH3)Cl2(g)": 140000, "CH3(g)": 12000, "AlCl(g)": 6100, "AlH(CH3)2(g)": 62, "AlCl3(g)": 51}, "left_after_its_purge": {"C*": 8.9, "Al*": 6.1, "Al(CH3)*": 0.75, "C2*": 0.13}, "change_in_solids": {"NiAl(s)": -7.9, "Ni2Al3(s)": 5.9, "NiAl3(s)": 1.0, "Ni3Al4(s)": 0.17, "Al(s)": 0.072}}, {"dose": "H2", "gases_given_off_less_taken_up": {"H2(g)": -4.8, "C2H2(g)": 2.1, "CH4(g)": 1.6, "CH3(g)": 0.15, "AlCp(g)": 0.1, "C2H4(g)": 0.054, "CpH(g)": 0.016}, "left_after_its_purge": {"Al*": 6.2, "C*": 3.2}, "change_in_solids": {"NiAl3(s)": 0.34, "Ni2Al3(s)": -0.16}}]}, "simulated_window_up_to_400_°C": {"rev-vdW-DF2": "none", "r²SCAN+rVV10": "none", "optB88-vdW": "none", "RPBE": "none", "agreement": "No functional has one.", "rev-vdW-DF2, if every adsorbate crowds every other": "none", "rev-vdW-DF2, if the steps whose tops weren't found have no barrier": "none", "rev-vdW-DF2, if a metal atom can join or leave the film with one halogen, as at a kink": "none"}}